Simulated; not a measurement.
{"formula": "Ca2CoRh4B4", "space_group": "Fmmm", "property": "plasma frequency and Fermi velocity", "method": {"name": "r²SCAN", "program": "The DFT code and BoltzTraP2 26.3.1", "known_error": "In our tests on 28 metals, its plasma frequencies missed the measured ones by 13% in the median and were mostly too high, most of all in the magnets Fe and FeSn, at 1.7 and 2.6 times the measured."}, "notes": ["BoltzTraP2 interpolated the bands from 636 irreducible k-points. The sums over the Fermi surface are at 300 K, without spin–orbit coupling. The plasma frequency is Drude's, unscreened. All electrons are taken to have one mean free path λ, which isn't calculated. Correlations that make electrons heavier are left out.", "The remaining notes are on the crystal's structure and ground state.", "r²SCAN puts the magnetic metals Cr, Fe and Co too low in energy beside many of their compounds, so one that has been made can seem unstable, most of all where that element is among its competing phases."], "values": {"plasma_frequency_eV": 3.3, "rms_fermi_velocity_1e5_m_per_s": 3.97, "resistivity_times_mean_free_path_1e-16_ohm_m2": 19.7, "lowest_plasma_frequency_eV": 2.29, "highest_plasma_frequency_eV": 4.14, "resistivity_times_mean_free_path_along_best_axis_1e-16_ohm_m2": 13.3, "resistivity_times_mean_free_path_along_worst_axis_1e-16_ohm_m2": 35.0}, "structure": {"cell": {"a": 5.451, "b": 9.355, "c": 11.16}, "sites": [["Ca", "8i", 0, 0, 0.36], ["Co", "4a", 0, 0, 0], ["Rh", "8e", 0.25, 0.25, 0], ["Rh", "8f", 0.25, 0.25, 0.25], ["B", "16m", 0, 0.1512, 0.1289]], "relaxed_in": "r²SCAN", "starting_structure": "a calculated one from the Open Quantum Materials Database"}, "ground_state": {"method": "r²SCAN", "program": "dft", "energy_above_hull_meV_per_atom": 36, "magnetic_order": "none"}, "notes_on_the_results": {"notes": ["The plasma frequency is 4.14 eV along c, 3.21 along a and 2.29 along b, with a root mean square of 3.30. On their own k-mesh, these sums have 0.34 states per eV and atom at the Fermi level.", "The resistivity times λ is 13.3 × 10⁻¹⁶ Ω m² along c, 20.5 along a and 35.0 along b, with a harmonic mean of 19.7."]}, "run_times": {"this_property": ["r²SCAN single point with band energies, 5 runs (11 atoms, 360 k-points): from 7 s (bands at 96 k-points) to 26 s (bands at 636 k-points) on 16 vCPUs (AMD EPYC), summing to 79 s.", "BoltzTraP2, band interpolation and Boltzmann transport, 3 runs (11 atoms, 5 bands): from 6 s (96 irreducible k-points) to 9 s (636 irreducible k-points) on 4 vCPUs (Intel Xeon), summing to 21 s.", "Together these used 22 vCPU-minutes."]}}